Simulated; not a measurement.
{"formula": "Mg4Mn9O13", "space_group": "R3m", "property": "magnetic ground state among collinear orders", "method": {"name": "r²SCAN+U (U = 1.7 eV on Mn)", "program": "dft", "known_error": "On oxides and halides with a U in our tests, it told rightly whether a magnet has a net moment or is an antiferromagnet in 158 of 184, missed measured ordered moments by 0.3 μB on average, and gave an order to 10 of 11 that really have none. Its competing phases and elements may have used any of our builds. Put on one zero, their energies agreed within 0.13 meV per atom in nine of ten, but about one magnetic run in fifty ended in another state."}, "notes": ["The moments are spins alone, and a site's is that within a sphere whose radius is about 0.4 of its atom's shortest bond.", "A label such as Mn1 counts that element's sites, in the structure's order.", "In our tests on oxides of divalent Mn or Ni, the gap in r²SCAN with a U was mostly too narrow, by up to 1.8 eV."], "caution": "Some of these results are doubtful; see the notes after them.", "values": {"magnetic_order": "antiferromagnetic", "kind_of_order_is_decided_in_this_method": true, "net_moment_μB_per_formula_unit": 0.0, "site_moments_μB": {"Mn1": [4.23, -4.23], "Mn2": [4.24, -4.24], "Mn3": [4.26, -4.26], "Mn4": [4.24, -4.24], "Mn5": [4.23, -4.23], "Mn6": [4.23, -4.23], "Mn7": [4.24, -4.24], "Mn8": [4.24, -4.24], "Mn9": [4.23, -4.23], "O1": [0.04, -0.04], "O6": [0.04, -0.04], "O7": [0.04, -0.04], "O9": [0.04, -0.04], "O10": [0.04, -0.04], "O11": [0.04, -0.04]}, "list_of_orders": [{"order": "the ground state's order (spins opposed in 2/3 of the Mn1–Mn1 pairs at 3.10 Å, 1/3 of the Mn4–Mn7 pairs at 3.17 Å, 1/3 of the Mn2–Mn6 pairs at 3.17 Å, all of the Mn1–Mn5 pairs at 4.43 Å, all of the Mn1–Mn9 pairs at 4.43 Å, all of the Mn2–Mn6 pairs at 4.43 Å and none of the Mn2–Mn3 pairs at 7.38 Å)", "energy_meV_per_magnetic_atom": -62}, {"order": "spins opposed in 2/3 of the Mn1–Mn1 pairs at 3.10 Å, 2/3 of the Mn4–Mn7 pairs at 3.17 Å, 1/3 of the Mn2–Mn6 pairs at 3.17 Å, none of the Mn1–Mn5 pairs at 4.43 Å, all of the Mn1–Mn9 pairs at 4.43 Å, all of the Mn2–Mn6 pairs at 4.43 Å and all of the Mn2–Mn3 pairs at 7.38 Å", "energy_meV_per_magnetic_atom": -54}, {"order": "spins opposed in 2/3 of the Mn1–Mn1 pairs at 3.10 Å, 2/3 of the Mn4–Mn7 pairs at 3.17 Å, 1/3 of the Mn2–Mn6 pairs at 3.17 Å, none of the Mn1–Mn5 pairs at 4.43 Å, none of the Mn1–Mn9 pairs at 4.43 Å, all of the Mn2–Mn6 pairs at 4.43 Å and all of the Mn2–Mn3 pairs at 7.38 Å", "energy_meV_per_magnetic_atom": -50}, {"order": "parallel spins", "energy_meV_per_magnetic_atom": 0}]}, "structure": {"cell": {"a": 3.08, "c": 99.32}, "sites": [["Mg", "3a", 0, 0, 0], ["Mg", "3a", 0, 0, 0.0746], ["Mg", "3a", 0, 0, 0.1514], ["Mg", "3a", 0, 0, 0.6908], ["Mn", "3a", 0, 0, 0.2292], ["Mn", "3a", 0, 0, 0.3081], ["Mn", "3a", 0, 0, 0.3827], ["Mn", "3a", 0, 0, 0.4595], ["Mn", "3a", 0, 0, 0.5362], ["Mn", "3a", 0, 0, 0.6151], ["Mn", "3a", 0, 0, 0.7665], ["Mn", "3a", 0, 0, 0.8433], ["Mn", "3a", 0, 0, 0.9222], ["O", "3a", 0, 0, 0.036], ["O", "3a", 0, 0, 0.113], ["O", "3a", 0, 0, 0.1898], ["O", "3a", 0, 0, 0.2687], ["O", "3a", 0, 0, 0.3454], ["O", "3a", 0, 0, 0.4198], ["O", "3a", 0, 0, 0.4966], ["O", "3a", 0, 0, 0.5757], ["O", "3a", 0, 0, 0.6548], ["O", "3a", 0, 0, 0.7295], ["O", "3a", 0, 0, 0.8062], ["O", "3a", 0, 0, 0.8827], ["O", "3a", 0, 0, 0.9616]], "relaxed_in": "r²SCAN+U (U = 1.7 eV on Mn)", "starting_structure": "a calculated one from the Materials Project"}, "ground_state": {"method": "r²SCAN+U", "program": "dft", "energy_above_hull_meV_per_atom": 14}, "notes_on_the_results": {"notes": ["By their coarse meshes of k-points, the list's energies can be several meV off.", "Spins are opposed in 2/3 of the Mn1–Mn1 pairs at 3.08 Å and in 2/3 of the Mn2–Mn2 pairs at 3.08 Å. The pairs that O bridges at over 140° are Mn–O–Mn at 4.41 Å (180°), all opposed.", "This is the lowest state found from 54 collinear starts. The list's distances and energies, per Mn, are from rougher runs with fewer k-points, on the structure relaxed from parallel spins. With the two compared states relaxed and with the full k-points, this state lies 66 meV per Mn below parallel spins. The list leaves out further states, from −50 up.", "In its magnetic order, a distortion strains the crystal by up to 0.7% and shifts atoms by up to 0.06 Å, which is averaged out in the structure that is given."]}}